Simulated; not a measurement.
{"material": "amorphous SiO₂/largely crystalline HfO₂ with an oxide layer of 75% Be and 25% Ce", "family": "dipole layers between amorphous silica and largely crystalline hafnia", "design": {"dopant": "Be", "codopant": "Ce", "share": 25}, "added_cations_1e14_per_cm2": {"Be": 5.44, "Ce": 1.81}, "method": "Learned potentials made this structure. NEP89 quenched the two films, and PET-MAD relaxed them, and then, with every mass set to 25 u, melted the middle of the stack at 5000 K, held it at 3200 K for 4.5 ps, cooled it to 1400 K in 9 ps and then to 100 K, and relaxed it. r²SCAN at 500 eV (PAW, Γ point, dipole correction) then relaxed it for up to 12 steps, towards 0.12 eV/Å. Atoms tagged 0 stayed where the potentials put them, and those tagged 2 moved as one body. The undoped stacks' and crystalline oxides' values were calculated beforehand in the DFT code, with the same PAW files. A threshold shift is the vacuum step of a blank, which is the same stack with a layer of HfO₂, less this stack's.", "check_against_measurements": "This method missed its check: for six elements, differences between mean shifts were 0.32 V off, where 0.25 was allowed and predicting no change gives 0.44. That supports a large change's direction, and not its size. The other quantities are unchecked. No measured shift was compared for Be. No measured shift was compared for Ce.", "limits": "There is no silicon channel, gate metal or fixed charge, and the layer was put at the interface by hand. The potentials have no explicit long-range electrostatics. PET-MAD's energies favour large dipoles more than r²SCAN's do, so it probably exaggerates differences between layers. The slab's free faces can set its gap. The melt's height is fixed by an assumed volume for each oxide, which the added thickness mostly repeats.", "note": "This is one small glass. Its step scatters from glass to glass by 0.6 to 1.2 V, depending on the layer, so only the mean of many is a prediction. A state's shares are as the DFT code divides it among the atoms, and another division would give other shares.", "zero_of_the_shifts": "The blank only adds HfO₂ to HfO₂, which should shift nothing, yet its vacuum step lies 0.26 ± 0.05 V from that of the stack with no layer, for an unknown cause. So the zero of these shifts is unsure by about that much, and those from the blank were mostly more negative than the measured ones. This layer's mean shift is negative from the blank and positive from the stack with no layer, so the calculation doesn't show which way it moves a threshold.", "threshold_shift_of_all_cells_V": {"mean": -0.1, "standard_error": 0.067, "cells": 124, "mean_from_the_stack_with_no_layer": 0.153}, "r2SCAN": {"vacuum_step_hafnia_less_silica_eV": -2.049, "slab_gap_eV": 1.148, "highest_filled_state_shares": {"Si": 0.02, "O": 0.94, "Hf": 0.0, "Ce": 0.0, "Be": 0.04}, "lowest_empty_state_shares": {"Si": 0.0, "O": 0.04, "Hf": 0.0, "Ce": 0.95, "Be": 0.0}, "threshold_shift_V": 0.801, "largest_force_left_eV_per_angstrom": 0.103, "dopants": {"Be": {"effective_coordination_number": 3.18, "oxygen_bond_angstrom": 1.572, "share_of_its_oxygens_on_Si": 0.56, "share_of_its_oxygens_on_Hf": 0.44}, "Ce": {"effective_coordination_number": 4.92, "oxygen_bond_angstrom": 2.228, "share_of_its_oxygens_on_Si": 0.46, "share_of_its_oxygens_on_Hf": 0.54}}, "Si_O_Si_bridges": 41, "oxygens_on_one_Si": 14, "O_O_bonds": 0}, "structure_from_the_learned_potentials": {"cell_angstrom": [10.5, 10.5, 28.0], "elements": "Si O O O O O O Si O Si O O Si O Si Si O O O O O O O Si O Si Si Si O Si O O Si O Si O O O Si Si O O O O O O Si Si O O O O O O Si Si O O O O O Si Si O O O O Si O Si O Si Hf O O Hf O O Hf Hf Hf O O Hf O O Hf O O O O O O Hf Hf O O Hf O O O O O O O O Hf O O Hf O O Hf Hf O O Hf O O O O O O Hf O Hf O O O Hf O O O Hf Hf Hf Hf O O O O O Hf Hf Ce O Be O O O O Be O O Be Be Be O Ce O Be O", "tags": "111010101010111010011001010101100011111010010110000111001101001101000001211112221112221121212212111211121112221221221211222121111212212121212222111111111111111111", "positions_angstrom": [[7.862, 4.25, 11.984], [2.556, 9.033, 12.099], [2.179, 5.404, 14.04], [4.388, 4.452, 6.176], [2.18, 6.458, 11.578], [7.135, 4.186, 6.109], [1.429, 1.511, 12.031], [8.097, 5.47, 6.484], [10.31, 0.691, 13.603], [2.338, 1.19, 5.92], [6.319, 1.529, 9.897], [5.652, 2.505, 7.553], [5.498, 7.679, 9.751], [6.699, 6.608, 10.026], [9.479, 4.882, 14.347], [0.326, 8.301, 8.545], [10.13, 10.004, 11.259], [5.387, 7.601, 8.153], [7.51, 8.94, 7.087], [7.291, 0.223, 11.939], [4.31, 5.249, 12.573], [2.685, 3.723, 7.888], [7.8, 0.941, 7.677], [1.988, 2.553, 10.952], [9.202, 10.196, 5.531], [6.429, 1.523, 11.523], [0.176, 9.542, 5.863], [2.69, 5.268, 12.528], [9.549, 5.746, 5.783], [2.354, 9.15, 13.723], [1.694, 5.872, 16.609], [5.148, 8.707, 5.892], [6.307, 1.23, 8.325], [0.181, 9.492, 7.477], [2.532, 7.878, 10.888], [7.358, 2.729, 12.085], [9.538, 8.18, 9.512], [4.006, 7.519, 10.311], [7.308, 5.333, 9.218], [5.132, 10.328, 6.148], [10.235, 6.324, 14.491], [1.743, 5.409, 5.948], [5.978, 4.854, 8.39], [2.211, 3.899, 11.794], [0.517, 6.892, 7.755], [8.014, 4.501, 10.407], [5.522, 5.088, 13.597], [0.481, 6.482, 6.181], [0.49, 7.967, 5.395], [2.345, 2.781, 5.462], [3.814, 0.568, 5.602], [5.978, 9.054, 10.461], [1.613, 8.375, 9.618], [0.988, 2.662, 9.634], [2.765, 4.144, 6.318], [6.256, 7.944, 6.823], [9.262, 4.358, 12.83], [8.618, 9.738, 14.713], [8.501, 5.274, 8.06], [5.066, 1.53, 12.379], [6.557, 0.323, 5.485], [7.849, 10.387, 6.416], [6.807, 9.186, 11.848], [10.407, 7.446, 11.998], [1.267, 0.123, 5.29], [3.238, 2.059, 9.942], [5.297, 0.058, 7.774], [2.272, 2.344, 8.633], [1.971, 1.234, 7.504], [5.749, 4.013, 6.999], [7.004, 6.656, 6.204], [9.592, 8.504, 11.122], [9.963, 2.138, 22.274], [4.544, 0.184, 18.502], [7.163, 3.972, 19.057], [0.821, 5.742, 18.421], [7.053, 0.44, 19.056], [3.566, 3.886, 22.701], [2.123, 7.385, 21.179], [4.714, 5.635, 22.267], [4.939, 1.894, 14.361], [3.222, 7.96, 14.395], [4.752, 7.236, 18.188], [9.962, 5.637, 22.283], [5.963, 5.636, 20.682], [6.005, 0.384, 22.648], [0.827, 2.016, 18.51], [1.544, 3.894, 18.925], [8.814, 7.388, 22.71], [1.946, 7.302, 19.108], [8.817, 0.394, 22.709], [10.138, 0.093, 18.241], [8.815, 3.886, 22.704], [4.712, 9.132, 22.273], [1.014, 9.098, 18.574], [0.713, 9.13, 20.698], [5.688, 3.644, 14.31], [8.199, 3.814, 17.175], [0.745, 8.792, 14.075], [0.756, 3.888, 22.647], [6.028, 8.762, 13.208], [5.488, 6.105, 14.882], [9.452, 2.558, 18.154], [3.241, 9.134, 20.885], [8.123, 4.742, 15.237], [7.551, 9.282, 17.22], [5.856, 9.115, 18.438], [8.493, 2.138, 20.885], [0.757, 0.387, 22.647], [7.379, 7.387, 21.176], [7.659, 7.333, 15.564], [3.565, 7.385, 22.7], [9.964, 9.136, 22.284], [5.641, 5.43, 18.701], [8.492, 9.139, 20.898], [3.237, 5.635, 20.884], [8.433, 0.712, 17.468], [0.72, 2.136, 20.692], [4.538, 3.844, 18.502], [2.037, 0.401, 19.044], [0.711, 5.64, 20.696], [3.244, 2.134, 20.891], [6.006, 3.892, 22.648], [5.482, 2.06, 18.48], [3.566, 0.383, 22.704], [8.36, 7.195, 17.44], [1.687, 1.563, 16.723], [6.944, 2.233, 17.19], [3.075, 2.689, 14.296], [7.38, 0.388, 21.181], [7.184, 7.413, 19.047], [8.491, 5.638, 20.894], [6.005, 7.382, 22.643], [6.681, 9.084, 15.025], [7.376, 3.888, 21.176], [3.264, 0.244, 16.802], [4.712, 2.135, 22.28], [4.551, 1.708, 16.458], [5.966, 2.142, 20.697], [6.867, 5.537, 17.11], [0.756, 7.387, 22.657], [5.966, 9.131, 20.69], [2.128, 3.885, 21.175], [2.129, 0.384, 21.177], [3.564, 7.154, 16.221], [5.032, 9.154, 16.378], [0.134, 7.412, 13.455], [9.425, 5.383, 17.791], [8.922, 1.655, 15.758], [10.162, 7.764, 17.975], [6.589, 0.645, 14.785], [0.227, 0.548, 12.084], [6.866, 5.306, 12.707], [2.271, 8.962, 17.005], [8.171, 0.782, 14.73], [6.938, 5.927, 15.527], [1.124, 5.422, 15.15], [0.146, 4.045, 15.143], [1.225, 2.107, 14.44], [8.116, 8.292, 11.753], [10.026, 9.792, 14.146], [2.788, 0.009, 14.571]]}, "structure_after_r2SCAN": {"cell_angstrom": [10.5, 10.5, 28.0], "elements": "Si O O O O O O Si O Si O O Si O Si Si O O O O O O O Si O Si Si Si O Si O O Si O Si O O O Si Si O O O O O O Si Si O O O O O O Si Si O O O O O Si Si O O O O Si O Si O Si Hf O O Hf O O Hf Hf Hf O O Hf O O Hf O O O O O O Hf Hf O O Hf O O O O O O O O Hf O O Hf O O Hf Hf O O Hf O O O O O O Hf O Hf O O O Hf O O O Hf Hf Hf Hf O O O O O Hf Hf Ce O Be O O O O Be O O Be Be Be O Ce O Be O", "tags": "111010101010111010011001010101100011111010010110000111001101001101000001211112221112221121212212111211121112221221221211222121111212212121212222111111111111111111", "positions_angstrom": [[7.848, 4.054, 11.868], [2.511, 8.959, 12.021], [2.313, 5.391, 14.002], [4.388, 4.452, 6.176], [2.257, 6.345, 11.506], [7.135, 4.186, 6.109], [1.313, 1.386, 11.966], [8.097, 5.47, 6.484], [10.197, 0.462, 13.553], [2.338, 1.19, 5.92], [6.324, 1.44, 9.906], [5.652, 2.505, 7.553], [5.53, 7.624, 9.739], [6.723, 6.546, 10.041], [9.518, 4.713, 14.115], [0.326, 8.301, 8.545], [10.099, 9.934, 11.109], [5.387, 7.601, 8.153], [7.51, 8.94, 7.087], [7.352, 0.07, 11.962], [4.275, 4.845, 12.404], [2.685, 3.723, 7.888], [7.8, 0.941, 7.677], [1.853, 2.488, 10.93], [9.202, 10.196, 5.531], [6.456, 1.342, 11.515], [0.176, 9.542, 5.863], [2.683, 5.126, 12.447], [9.549, 5.746, 5.783], [2.372, 9.014, 13.636], [1.664, 5.53, 16.457], [5.148, 8.707, 5.892], [6.307, 1.23, 8.325], [0.181, 9.492, 7.477], [2.541, 7.797, 10.831], [7.397, 2.535, 12.082], [9.515, 8.091, 9.468], [4.043, 7.498, 10.31], [7.312, 5.286, 9.198], [5.132, 10.328, 6.148], [10.275, 6.148, 14.325], [1.743, 5.409, 5.948], [5.978, 4.854, 8.39], [1.949, 3.806, 11.855], [0.517, 6.892, 7.755], [7.933, 4.295, 10.296], [5.471, 4.732, 13.457], [0.481, 6.482, 6.181], [0.49, 7.967, 5.395], [2.345, 2.781, 5.462], [3.814, 0.568, 5.602], [6.071, 8.984, 10.428], [1.626, 8.33, 9.587], [0.93, 2.631, 9.578], [2.765, 4.144, 6.318], [6.256, 7.944, 6.823], [9.298, 4.268, 12.584], [8.71, 9.673, 15.078], [8.501, 5.274, 8.06], [5.071, 1.272, 12.326], [6.557, 0.323, 5.485], [7.849, 10.387, 6.416], [6.866, 9.036, 11.83], [10.522, 7.397, 11.901], [1.267, 0.123, 5.29], [3.178, 2.076, 9.991], [5.297, 0.058, 7.774], [2.272, 2.344, 8.633], [1.971, 1.234, 7.504], [5.749, 4.013, 6.999], [7.004, 6.656, 6.204], [9.619, 8.417, 11.065], [9.889, 1.677, 22.04], [4.519, -0.202, 18.402], [7.054, 3.485, 18.82], [0.735, 5.297, 18.216], [7.071, 0.013, 18.817], [3.491, 3.426, 22.467], [2.049, 6.925, 20.945], [4.64, 5.174, 22.033], [4.851, 1.577, 14.298], [3.317, 7.85, 14.221], [4.706, 6.8, 17.884], [9.887, 5.176, 22.049], [5.889, 5.175, 20.448], [5.931, -0.076, 22.414], [0.697, 1.583, 18.307], [1.45, 3.445, 18.705], [8.74, 6.928, 22.475], [1.87, 6.87, 18.89], [8.743, -0.067, 22.475], [10.075, -0.357, 17.932], [8.74, 3.425, 22.47], [4.638, 8.672, 22.039], [0.924, 8.63, 18.325], [0.639, 8.67, 20.463], [5.674, 3.314, 14.221], [8.175, 3.324, 16.806], [0.777, 8.636, 14.075], [0.682, 3.428, 22.413], [6.054, 8.557, 13.144], [5.41, 5.779, 14.713], [9.343, 2.085, 17.948], [3.167, 8.673, 20.651], [8.165, 4.498, 14.971], [7.456, 8.799, 17.103], [5.783, 8.688, 18.262], [8.418, 1.678, 20.651], [0.683, -0.074, 22.413], [7.304, 6.927, 20.942], [7.607, 7.015, 15.344], [3.491, 6.924, 22.466], [9.89, 8.676, 22.05], [5.611, 4.99, 18.45], [8.417, 8.679, 20.664], [3.163, 5.175, 20.65], [8.373, 0.262, 17.138], [0.646, 1.675, 20.458], [4.463, 3.444, 18.289], [1.973, -0.051, 18.778], [0.637, 5.179, 20.462], [3.17, 1.674, 20.657], [5.932, 3.431, 22.414], [5.481, 1.697, 18.312], [3.492, -0.077, 22.47], [8.28, 6.717, 17.224], [1.608, 1.235, 16.538], [6.87, 1.782, 16.96], [3.07, 2.56, 14.19], [7.305, -0.072, 20.947], [7.106, 6.909, 18.834], [8.416, 5.178, 20.66], [5.931, 6.921, 22.409], [6.651, 8.832, 14.987], [7.302, 3.428, 20.942], [3.182, -0.107, 16.787], [4.638, 1.675, 22.046], [4.45, 1.34, 16.353], [5.892, 1.681, 20.463], [6.828, 5.089, 16.836], [0.681, 6.927, 22.423], [5.892, 8.671, 20.456], [2.053, 3.424, 20.941], [2.054, -0.076, 20.942], [3.51, 6.78, 15.937], [4.99, 8.85, 16.226], [0.184, 7.289, 13.36], [9.373, 4.896, 17.533], [8.824, 1.699, 15.534], [10.074, 7.283, 17.79], [6.607, 0.377, 14.678], [0.121, 0.413, 12.042], [6.813, 5.056, 12.603], [2.215, 8.576, 16.774], [8.168, 0.678, 14.571], [6.91, 5.598, 15.294], [1.14, 5.209, 14.986], [0.215, 3.855, 14.842], [1.242, 1.89, 14.328], [8.195, 8.157, 11.805], [10.055, 9.634, 14.284], [2.83, -0.127, 14.446]]}, "run_times": ["melt and quench of 2 cells with the learned potential PET-MAD, 64 runs (162 atoms): 1,854 to 4,591 s each on 4 vCPUs (AMD EPYC, Intel Xeon).", "r²SCAN relaxation, 128 runs (162 atoms): 320 to 6,192 s each on 16 vCPUs (AMD EPYC, Intel Xeon).", "HSE06 single point, 4 runs (162 atoms): 455 to 1,738 s each on 16 vCPUs (AMD EPYC, Intel Xeon)."]}